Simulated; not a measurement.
{"formula": "Ca2CoAl4Ge2", "space_group": "I4/mmm", "property": "Bader charges", "method": {"name": "r²SCAN, with Bader's analysis of the density", "program": "our DFT code", "known_error": "In our tests on over 100 crystals, our DFT code's and VASP's mean charges of an element differed by 0.01 e in the median, and by about 0.3 e at most, in perchlorates, where our DFT code's match a calculation with all the electrons."}, "notes": ["A Bader charge is not an oxidation state: in a salt it's usually smaller, and in an alloy it also counts how the atoms share the space.", "Our own script averages the atoms' charges, and gives any maximum of the density on a bond between two like atoms of a non-metal or metalloid to those atoms.", "Electrons between the atoms, as in an electride, count as an atom's unless the density has a maximum there."], "structure": {"cell": {"a": 4.11, "c": 20.049}, "sites": [["Ca", "4e", 0, 0, 0.1867], ["Co", "2a", 0, 0, 0], ["Al", "8g", 0, 0.5, 0.065], ["Ge", "4e", 0, 0, 0.3463]], "relaxed_in": "r²SCAN", "starting_structure": "a calculated one, made by putting other elements into a structure from the Materials Project or the Crystallography Open Database and relaxing it with the learned potential PET-OMat"}, "values": {"mean_charges_e": {"Ca": 1.32, "Co": -4.13, "Al": 1.53, "Ge": -2.33}, "mean_basin_volumes_Å3": {"Ca": 14.4, "Co": 31.6, "Al": 9.2, "Ge": 36.1}}, "ground_state": {"method": "r²SCAN", "program": "our DFT code", "energy_above_hull_meV_per_atom": 0, "magnetic_order": "none"}, "run_times": {"this_property": ["Our DFT code, r²SCAN single point with Bader charges (9 atoms, 576 k-points): 31 s on 4 vCPUs (AMD EPYC)."]}}